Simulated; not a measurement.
{"formula": "KCuF3", "space_group": "I4/mcm", "property": "relaxed structure and ground state", "method": {"name": "PBEsol", "program": "dft", "in_general": "The crystal is relaxed with density functional theory in a plane-wave PAW code, using PBEsol, a GGA functional, with spin. DFT starts from a learned potential's guess (PET-MAD or PET-OMat) where that lies near the starting structure, and from the starting structure too where the guess goes far. A few collinear magnetic orders are tried wherever a moment survives, and the relaxation keeps the starting symmetry unless such an order lowers it. All this is at 0 K, for perfectly ordered crystals, without zero-point energy, spin–orbit coupling, a Hubbard U or long-range dispersion forces.", "caveats": ["The ground state's runs didn't search the filling of the open d or f shell, so a state of lower energy, perhaps with a gap, may have been missed."]}, "structure": {"cell": {"a": 5.776, "c": 7.835}, "sites": [["K", "4a", 0, 0, 0.25], ["Cu", "4d", 0, 0.5, 0], ["F", "4b", 0, 0.5, 0.25], ["F", "8h", 0.234, 0.734, 0]], "relaxed_in": "PBEsol", "starting_structure": "a measured one from the Crystallography Open Database", "before_relaxation": {"space_group": "I4/mcm", "cell": {"a": 5.86, "c": 7.853}, "sites": [["K", "4a", 0, 0, 0.25], ["Cu", "4d", 0, 0.5, 0], ["F", "4b", 0, 0.5, 0.25], ["F", "8h", 0.223, 0.723, 0]]}}, "values": {"volume_Å3_per_atom": 13.07, "density_g_per_cm3": 4.06, "formation_energy_eV_per_atom": -2.091, "band_gap_eV": 0.06, "least_direct_gap_eV": 0.13, "magnetic_order": "antiferromagnetic", "net_spin_moment_μB_per_formula_unit": 0.0, "largest_atomic_spin_moment_μB": 0.56}, "measured": ["Measured at an unlisted temperature: a = 5.860 Å and c = 7.853 Å (Physics and Chemistry of Minerals 23, 141, 1996; COD 9006349). The relaxed volume is 3.1% smaller. In the measured cell, the relaxed fractional coordinates put every atom within 0.10 Å of its measured place."], "notes_on_the_results": {"notes": ["Relaxed KCuF₃: space group I4/mcm, 10 atoms in the primitive cell, 13.07 Å³ per atom, 4.06 g/cm³", "Neighbours: K has 12 F (8 at 2.83 and 4 at 2.89 Å) [KF₁₂ cuboctahedron]. Cu has 6 F (2 at 1.91, 2 at 1.96 and 2 at 2.17 Å) [CuF₆ octahedron, uneven bonds]. F1 has 2 Cu at 1.96 Å (180° apart) and 4 K at 2.89 Å. F2 has 2 Cu at 1.91 and 2.17 Å (180° apart) and 4 K at 2.83 Å. The shortest K–Cu distance is 3.49 Å, K–K 3.92 Å and Cu–Cu 3.92 Å.", "Formation energy: −2.091 eV per atom, from bcc K (space group Im-3m), fcc Cu (space group Fm-3m) and F₂ molecules.", "Magnetism: antiferromagnetic, with no net moment. Spins are opposed in all of the Cu–Cu pairs at 3.92 Å and in none at 4.08 Å. The spins form alternating (001) layers, 3.9 Å apart. The pairs that F bridges at over 140° are Cu–F–Cu at 3.92 Å (180°), all opposed; and Cu–F–Cu at 4.08 Å (180°), all parallel. The moments within atomic spheres, whose radii are about 0.4 of each atom's shortest bond and so grow with it, are Cu ±0.56, F2 ±0.06 μB.", "This is the lowest state found from 18 collinear starts. On one structure from earlier in the search, far from the final one, rougher runs with fewer k-points give the states these energies in meV per Cu, by the share of Cu–Cu pairs that are opposed: none at 4.00 Å, all at 4.08 Å and none at 5.66 Å (0.3 μB on Cu), −2.7; all at 5.66 Å (0.2 μB on only half of the Cu), −2.4; all at 4.00 Å, none at 4.08 Å and none at 5.66 Å (0.2 μB on Cu), −1.5; parallel (0.1 μB on Cu), 0; this order (half at 4.00 Å, none at 4.08 Å and all at 5.66 Å), +5.3. With each relaxed and with the full k-points, this state lies 10.9 meV per Cu below the state without moments.", "This order ends lower than in the list, after a relaxation that strains the crystal by up to 2.1% and shifts atoms by up to 0.13 Å.", "Band gap (PBEsol): 0.06 eV, indirect. The least direct gap is 0.13 eV. That is in the zone of the magnetic cell, which is twice as large as the crystal's primitive cell and folds its bands."]}, "run_times": {"this_calculation": ["PBEsol single point, 21 runs: from 5 s (10 atoms, 5×5×5 k-mesh, light settings) to 21 s (20 atoms, 72 k-points, spin-polarised, light settings) on 4 vCPUs, summing to 3.5 min.", "PBEsol single point (20 atoms, 108 k-points, spin-polarised, light settings): 7 s on 16 vCPUs (AMD EPYC).", "PBEsol relaxation, 2 runs (10 atoms, 7×7×7 k-mesh, 9 steps): 16 s each on 4 vCPUs (Intel Xeon).", "PBEsol relaxation, 13 runs: from 4 s (10 atoms, 9×9×9 k-mesh, 2 steps) to 82 s (10 atoms, 7×7×7 k-mesh, spin-polarised, 10 steps) on 16 vCPUs, summing to 4.2 min.", "PBEsol single point, 2 runs (20 atoms, spin-polarised, light settings): 24 s (64 k-points) and 35 s (72 k-points) on 4 vCPUs.", "PBEsol single point, 2 runs (20 atoms, spin-polarised, light settings): 23 s (72 k-points) and 28 s (64 k-points) on 16 vCPUs (AMD EPYC).", "PBEsol single point with band energies, 2 runs (20 atoms, 500 k-points, spin-polarised): 11 s (bands at 20 k-points) and 25 s (bands at 91 k-points) on 16 vCPUs (AMD EPYC).", "Together these used 1.9 vCPU-hours."]}}